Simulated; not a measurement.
{"formula": "Cs2TeI6", "space_group": "Fm-3m", "property": "point defect", "of": {"defect": "Te vacancy"}, "method": {"name": "r²SCAN+rVV10 supercell at one k-point, searched from several starting structures in PBEsol, corrected for its size, and set against HSE06's band edges", "program": "VASP 6.6.1, with our DFT code for the band edges and the permittivity, and pydefect 0.10.1 for the correction", "known_error": "This sort of defect wasn't checked systematically, but donors' levels deeper than 0.1 eV were 0.4 eV from measured ones on average, and anion vacancies' 0.6 eV, and localised holes were up to 0.8 eV too deep; formation energies were 0.5 eV off for Schottky and Frenkel pairs, nearly all in halides, and a like calculation of neutral oxygen vacancies was 0.8 eV off."}, "notes": ["Charges from +4 to −4 were calculated, in a supercell of 54 atoms whose images lie 14.3 Å apart. There, at one mean-value k-point, away from Γ, VASP relaxed 52 defect structures with PBEsol, and then, with r²SCAN+rVV10, the best at each charge that the defect held. A relaxation stops, often at its first step in the second functional, once it is predicted to gain under 4 meV more in the first or 8 meV in the second, and that gain is counted. One that runs out of steps may have up to 50 meV left. The size correction (after Kumagai and Oba) uses a static permittivity of 9.0.", "The remaining notes are on the crystal's structure and ground state.", "The gap of a halide in r²SCAN+rVV10 is typically 25 to 35% too narrow, by our tests.", "With spin–orbit coupling a gap in r²SCAN+rVV10 is usually too narrow, so it needn't be nearer the real one than the gap without."], "caution": "Some of these results are doubtful; see the notes after them.", "values": {"host_band_gap_eV": 1.77, "stable_charges": [2, 1, 0, -1], "transition_levels": [{"charges": "+2/+1", "above_valence_band_eV": 0.28, "below_conduction_band_eV": 1.5}, {"charges": "+1/0", "above_valence_band_eV": 0.45, "below_conduction_band_eV": 1.32}, {"charges": "0/-1", "above_valence_band_eV": null, "below_conduction_band_eV": null}], "formation_energy_with_fermi_level_at_valence_band_top_eV": {"+4": 2.36, "+3": 2.25, "+2": 1.41, "+1": 1.69, "0": 2.14, "-1": 3.54, "-2": 5.35, "-3": 7.46, "-4": 9.54}, "formation_energy_with_fermi_level_in_mid_gap_eV": 2.14, "growth_for_these_energies": {"chemical_potentials_from_elements_at_0_K_eV": {"Te": 0.0}, "in_equilibrium_with": ["elemental Te", "solid CsI from the Materials Project"]}, "unpaired_electrons": {"+2": 0, "+1": 1, "0": 0, "-1": 1}, "capture_of_a_carrier": {"charge_before": 1, "captures": "electron", "zero_phonon_line_eV": 1.32, "relaxation_energy_eV": 0.74, "mean_phonon_energy_meV": 12, "huang_rhys_factor": 64.5, "classical_barrier_to_nonradiative_capture_eV": 0.11, "emission_peak_if_radiative_eV": 0.58, "emission_width_at_300_K_eV": 0.47}}, "structure": {"cell": {"a": 11.683}, "sites": [["Cs", "8c", 0.25, 0.25, 0.25], ["Te", "4a", 0, 0, 0], ["I", "24e", 0.252, 0, 0]], "relaxed_in": "r²SCAN+rVV10", "starting_structure": "a calculated one from the Materials Project"}, "ground_state": {"method": "r²SCAN+rVV10", "program": "our DFT code", "energy_above_hull_meV_per_atom": 0, "magnetic_order": "none"}, "notes_on_the_results": {"notes": ["Aligned by the mean electrostatic potential, HSE06's valence-band top lies 0.19 eV below r²SCAN+rVV10's, and its conduction-band bottom 0.13 eV above r²SCAN+rVV10's, whose gap is 1.46 eV with the supercell's settings. These values leave out spin–orbit coupling, which narrows the ground state's gap by 0.23 eV. Unless it is said below, a deep level stays put while those edges move, so its depth changes by that edge's shift.", "The level (0/−1) isn't settled, since if the localised hole comes out too deep, it comes out too near the valence band. The crossing (0/−2) doesn't depend on that, and lies 1.60 eV above the valence-band top.", "At a charge of −2, one I atom nearby moves 2.0 Å towards the site, and then has 2 I at 2.92 Å. At a charge of 0, one I atom nearby moves 2.5 Å, into the empty site, and then has 4 I at 2.93 Å. At a charge of +1, with one unpaired electron and 83% of the atoms' spin on two I, one I atom nearby moves 2.7 Å, into the empty site, and then has 4 I at 2.93 Å, and 7 atoms have between them formed 5 I–I bonds of 2.92 to 3.20 Å. At a charge of +2, one I atom nearby moves 3.0 Å, into the empty site, and then has 4 I at 2.93 to 2.95 Å, while one other I atom moves 1.5 Å, and 8 atoms have between them formed 6 I–I bonds of 2.82 to 3.19 Å. At a charge of −1 the defect has the localised hole. It is shared by two I, which close from 3.72 to 3.41 Å and hold 32% and 25% of its orbital.", "At a charge of −4 it or the atoms near it can rearrange, but the best such structure that was found misses being stable by 0.68 eV where it comes nearest: its 6 nearest I (at first 2.94 Å away) move about 0.2 Å outwards.", "By these energies the crystal can't form from I₂ at 1000 K and 1 bar (−1.06 eV for I), so the growth that needs the least of that gas is taken, whether or not it is the best.", "At a charge of +1 the defect can capture an electron from the conduction-band bottom, which frees 1.32 eV. The atoms then move, by 14.0 amu^½ Å in mass-weighted distance, and give 0.74 eV to phonons, so the emission peaks at 0.58 eV. Of that relaxation, 0.07 eV is the correction for the cell's size, mostly for the ions' polarisation beyond it. The motion and its forces are only those within the cell. By the forces that set off that motion, the phonons' mean energy is 12 meV, and so the Huang–Rhys factor is 65. That makes the band 0.22 eV wide at half its height in the cold, and 0.47 eV at 300 K. The two states' parabolas cross 0.11 eV up, which is the classical barrier to capture without light. Any error in HSE06's gap passes into these energies. Stiff modes rule the phonons' mean energy, so the Huang–Rhys factor is a lower bound. In our tests in GaN, this method's emission peaks were 0.15 to 0.9 eV too low.", "At a charge of +4, +3, +2 and −1 at least one starting structure didn't settle, or rearranged the whole cell, and is left out. At a charge of −2 or above, the vacancy's holes can bond the anions around it in many ways. So further starting structures brought those anions together, or moved one towards the empty site. The most promising new structures, if any, were also relaxed in r²SCAN+rVV10, and count where it finds them clearly lower. A still lower one isn't ruled out. That near the valence-band top, and at so high a charge, (+2/+1) may not lie in the gap at all, given the error of the correction for the cell's size.", "These numbers aren't settled, and are only for information. Counted from the valence-band top, the runs put the level (0/−1) at 1.40 eV.", "The size correction reaches 3.2 eV, so the energy at a charge of +4, −3 and −4 is less sure. The charge +1 is stable by only 0.09 eV, which is within this method's error, so it may not be stable at all. At a charge of 0, +1 and +2 it has in effect become I on Te's site beside a vacancy of I. No barrier to that change was calculated, so a plain vacancy may persist, with other levels. Only the nearest neighbours are listed, so longer bonds may be left out."]}, "run_times": {"this_property": ["Our DFT code, r²SCAN single point, 2 runs (9 atoms): 7 s (3×3×3 k-mesh) and 9 s (5×5×5 k-mesh) on 4 vCPUs (Intel Xeon).", "Our DFT code, r²SCAN single point with band energies, 3 runs (9 atoms, 3×3×3 k-mesh): from 9 s (bands at 15 k-points) to 11 s (bands at 22 k-points) on 4 vCPUs (Intel Xeon), summing to 30 s.", "Our DFT code, HSE06 single point (9 atoms, 4×4×4 k-mesh): 51 s on 16 vCPUs (Intel Xeon).", "Our DFT code, r²SCAN single point with band energies (9 atoms, 4×4×4 k-mesh, bands at 4 k-points): 11 s on 4 vCPUs (Intel Xeon).", "Our DFT code, r²SCAN DFPT Γ-point phonons, permittivity and Born charges with their ground state (9 atoms, 4×4×4 k-mesh, further k-points of its own for the field's response): 54 s on 16 vCPUs (Intel Xeon).", "pydefect, finite-size charge corrections, 70 runs: 2 to 3 s each on 4 vCPUs, summing to 2.5 min.", "Its runs, timed or not, include those on the perfect crystal, and any on an element, but not those behind its hull of competing phases."]}}